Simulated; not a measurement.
{"formula": "KBH4", "space_group": "P4_2/nmc", "property": "relaxed structure and ground state", "method": {"name": "r²SCAN", "program": "dft", "in_general": "The crystal is relaxed with density functional theory in a plane-wave PAW code, using r²SCAN, a meta-GGA functional, with spin. DFT starts from a learned potential's guess (PET-MAD or PET-OMat) where that lies near the starting structure, and from the starting structure too where the guess goes far. A few collinear magnetic orders are tried wherever a moment survives, and the relaxation keeps the starting symmetry unless such an order lowers it. All this is at 0 K, for perfectly ordered crystals, without zero-point energy, spin–orbit coupling, a Hubbard U or long-range dispersion forces.", "caveats": ["At room temperature it is cubic, with its BH₄ ions oriented at random. This is the ordered tetragonal form that it takes when cold."]}, "values": {"volume_Å3_per_atom": 11.95, "density_g_per_cm3": 1.25, "formation_energy_eV_per_atom": -0.455, "cohesive_energy_eV_per_atom": 3.19, "band_gap_eV": 6.54, "least_direct_gap_eV": 6.57, "magnetic_order": "none"}, "structure": {"origin_choice": 2, "cell": {"a": 4.676, "c": 6.555}, "sites": [["K", "2a", 0.75, 0.25, 0.75], ["B", "2b", 0.75, 0.25, 0.25], ["H", "8g", 0.25, 0.5362, 0.6423]], "relaxed_in": "r²SCAN", "starting_structure": "a measured one, of the deuterated compound, from the Crystallography Open Database", "before_relaxation": {"space_group": "P4_2/nmc", "origin_choice": 2, "cell": {"a": 4.684, "c": 6.571}, "sites": [["K", "2a", 0.75, 0.25, 0.75], ["B", "2b", 0.75, 0.25, 0.25], ["H", "8g", 0.25, 0.54, 0.644]]}}, "measured": ["Measured at an unlisted temperature: a = 4.684 Å and c = 6.571 Å (Renaudin et al., Journal of Alloys and Compounds 375, 98, 2004; COD 1533050). That crystal had deuterium in place of hydrogen. The relaxed volume is 0.6% smaller. In the measured cell, the relaxed fractional coordinates put every atom within 0.03 Å of its measured place."], "notes_on_the_results": {"notes": ["Relaxed KBH₄: space group P4_2/nmc, 12 atoms in the primitive cell, 11.95 Å³ per atom, 1.25 g/cm³", "Neighbours: K has 12 H (4 at 2.76 and 8 at 2.79 Å). B has 4 H at 1.22 Å. H has 1 B at 1.22 Å and 3 K (1 at 2.76 and 2 at 2.79 Å).", "Formation energy: −0.455 eV per atom, from bcc K (space group Im-3m), α-rhombohedral B (space group R-3m) and H₂ molecules.", "Cohesive energy: 3.19 eV per atom, from free atoms. The elements' own are K 0.85, B 6.19, H 2.34.", "Magnetism: no moments survive from a start with parallel spins.", "Band gap (r²SCAN): 6.54 eV, indirect, from Γ to M. The least direct gap is 6.57 eV, at a point near k = (0, 0, 0.17). Here k is in the reciprocal axes of the conventional cell."]}, "run_times": {"this_calculation": ["r²SCAN single point, 2 runs (12 atoms): 4 s (64 k-points, spin-polarised) and 4 s (256 k-points) on 4 vCPUs (AMD EPYC).", "r²SCAN relaxation (12 atoms, 64 k-points, 5 steps): 4 s on 4 vCPUs (AMD EPYC).", "r²SCAN single point with band energies, 3 runs (12 atoms, 64 k-points): from 3 s (bands at 20 k-points) to 4 s (bands at 66 k-points) on 4 vCPUs (AMD EPYC), summing to 10 s.", "Together these used 88 vCPU-seconds."]}}